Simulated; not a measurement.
{"formula": "Hf5Zr2Co2Pd", "space_group": "P4/mbm", "property": "plasma frequency and Fermi velocity", "method": {"name": "r²SCAN", "program": "The DFT code and BoltzTraP2 26.3.1", "known_error": "In our tests on 28 metals, its plasma frequencies missed the measured ones by 13% in the median and were mostly too high, most of all in the magnets Fe and FeSn, at 1.7 and 2.6 times the measured."}, "notes": ["BoltzTraP2 interpolated the bands from 980 irreducible k-points. The sums over the Fermi surface are at 300 K, without spin–orbit coupling. The plasma frequency is Drude's, unscreened. All electrons are taken to have one mean free path λ, which isn't calculated. Correlations that make electrons heavier are left out.", "The remaining notes are on the crystal's structure and ground state.", "r²SCAN puts the magnetic metals Cr, Fe and Co too low in energy beside many of their compounds, so one that has been made can seem unstable, most of all where that element is among its competing phases."], "structure": {"cell": {"a": 10.882, "c": 3.249}, "sites": [["Hf", "2c", 0, 0.5, 0.5], ["Hf", "8j", 0.06, 0.2073, 0.5], ["Zr", "4g", 0.178, 0.678, 0], ["Co", "4g", 0.3704, 0.8704, 0], ["Pd", "2a", 0, 0, 0]], "relaxed_in": "r²SCAN", "starting_structure": "a calculated one from the Alexandria database"}, "values": {"plasma_frequency_eV": 2.62, "rms_fermi_velocity_1e5_m_per_s": 2.28, "resistivity_times_mean_free_path_1e-16_ohm_m2": 18.2, "lowest_plasma_frequency_eV": 1.97, "highest_plasma_frequency_eV": 3.58, "resistivity_times_mean_free_path_along_best_axis_1e-16_ohm_m2": 10.4, "resistivity_times_mean_free_path_along_worst_axis_1e-16_ohm_m2": 29.3}, "ground_state": {"method": "r²SCAN", "program": "dft", "energy_above_hull_meV_per_atom": 38, "magnetic_order": "none"}, "notes_on_the_results": {"notes": ["The plasma frequency is 1.97 eV in the ab plane and 3.58 along c, with a root mean square of 2.62. On their own k-mesh, these sums have 0.97 states per eV and atom at the Fermi level.", "The resistivity times λ is 29.3 × 10⁻¹⁶ Ω m² in the ab plane and 10.4 along c, with a harmonic mean of 18.2."]}, "run_times": {"this_property": ["r²SCAN single point with band energies, 10 runs (20 atoms, 108 k-points): from 45 s (bands at 33 k-points) to 4.3 min (bands at 396 k-points) on 16 vCPUs, summing to 23 min.", "BoltzTraP2, band interpolation and Boltzmann transport, 5 runs (20 atoms, 19 bands): from 4 s (72 irreducible k-points) to 11 s (980 irreducible k-points) on 4 vCPUs (AMD EPYC), summing to 30 s.", "Together these used 6.0 vCPU-hours."]}}